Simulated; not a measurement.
{"formula": "C12H18BBrN3P", "space_group": "P-1", "property": "spin–orbit splittings at the band edges", "method": {"name": "r²SCAN with spin–orbit coupling", "program": "dft", "known_error": "In our tests on 11 semiconductors with no atom heavier than tellurium, r²SCAN's split-off energies were typically 5% under the measured ones (in Carrier and Wei, arXiv:cond-mat/0403409), while its gaps are usually too narrow, and its spin splittings have had only one test against measurement (Sakano et al., arXiv:1205.3005)."}, "notes": ["The bands, and so the gap, were made self-consistent with spin–orbit coupling, with no atom moved.", "The crystal has an inversion, which with time reversal keeps every level twofold, so no band's spins are split.", "Coordinates of k are in the reciprocal axes of the conventional cell.", "The remaining notes are on the crystal's structure and ground state.", "In a crystal of molecules, the gap in r²SCAN+rVV10 was typically 35 to 45% narrower than by G₀W₀ in our tests."], "values": {"r²SCAN_gap_without_the_coupling_eV": 3.56, "r²SCAN_gap_with_the_coupling_eV": 3.56, "valence_top_at": "zone-boundary point k = (0.5, 0, −0.5)", "conduction_bottom_at": "zone-boundary point k = (0, 0.5, 0)", "valence_spin_splitting_meV": 0, "valence_spin_splitting_coefficient_α_eV_Å": 0, "conduction_spin_splitting_meV": 0, "conduction_spin_splitting_coefficient_α_eV_Å": 0}, "structure": {"cell": {"a": 7.418, "b": 10.036, "c": 11.218, "alpha": 106.42, "beta": 104.25, "gamma": 105.87}, "sites": [["C", "2i", 0.0782, 0.3701, 0.184], ["C", "2i", 0.0959, 0.906, 0.8885], ["C", "2i", 0.1104, 0.0263, 0.848], ["C", "2i", 0.1563, 0.7304, 0.5458], ["C", "2i", 0.2246, 0.4727, 0.3015], ["C", "2i", 0.2231, 0.9243, 0.0108], ["C", "2i", 0.2574, 0.1652, 0.9292], ["C", "2i", 0.292, 0.1197, 0.5969], ["C", "2i", 0.3552, 0.7426, 0.526], ["C", "2i", 0.3702, 0.0631, 0.092], ["C", "2i", 0.3877, 0.1814, 0.0493], ["C", "2i", 0.414, 0.2865, 0.6472], ["H", "2i", -0.0031, 0.3831, 0.097], ["H", "2i", 0.0067, 0.012, 0.7546], ["H", "2i", 0.0056, 0.7011, 0.2493], ["H", "2i", 0.0494, 0.6151, 0.4997], ["H", "2i", 0.0874, 0.7976, 0.5038], ["H", "2i", 0.179, 0.7687, 0.6514], ["H", "2i", 0.1435, 0.1033, 0.6034], ["H", "2i", 0.1641, 0.669, 0.1283], ["H", "2i", 0.2097, 0.8329, 0.0453], ["H", "2i", 0.2524, 0.8709, 0.2749], ["H", "2i", 0.2683, 0.2594, 0.8987], ["H", "2i", 0.272, 0.0621, 0.4934], ["H", "2i", 0.3623, 0.0664, 0.6567], ["H", "2i", 0.3438, 0.3405, 0.5879], ["H", "2i", 0.4286, 0.681, 0.5737], ["H", "2i", 0.4287, 0.3418, 0.7501], ["H", "2i", 0.4587, 0.8592, 0.5684], ["H", "2i", 0.4706, 0.0775, 0.1869], ["B", "2i", 0.1696, 0.7366, 0.2388], ["P", "2i", 0.3313, 0.6721, 0.3528], ["N", "2i", 0.0494, 0.2368, 0.1971], ["N", "2i", 0.1732, 0.2556, 0.3172], ["N", "2i", 0.2776, 0.3971, 0.3796], ["Br", "2i", 0.4024, 0.6313, 0.8443]], "relaxed_in": "r²SCAN+rVV10", "starting_structure": "a measured one from the Crystallography Open Database"}, "ground_state": {"method": "r²SCAN+rVV10", "program": "dft", "energy_above_hull_meV_per_atom": 291, "magnetic_order": "none"}, "notes_on_the_results": {"notes": ["Without the coupling, neither edge is a threefold level that lies clear of the other bands, so no split-off energy is given.", "The remaining notes are on the crystal's structure and ground state.", "Its volume ends 8% smaller than in the measured structure from which it began. The calculation leaves out thermal and zero-point expansion."]}, "run_times": {"this_property": ["r²SCAN single point, 2 runs (72 atoms): 6 s (18 k-points) and 32 s (60 k-points) on 16 vCPUs.", "r²SCAN single point with band energies, 2 runs (72 atoms, 18 k-points): 12 s (bands at 52 k-points) and 23 s (bands at 66 k-points) on 16 vCPUs (AMD EPYC).", "r²SCAN+SOC single point with band energies (72 atoms, 18 k-points, with a search for the band edges over many further k-points): 28 s on 16 vCPUs (AMD EPYC).", "Together these used 27 vCPU-minutes."]}}